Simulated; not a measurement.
{"formula": "Bi2CoTiO6", "space_group": "P2_1/c", "property": "magnetic ground state among collinear orders", "method": {"name": "r²SCAN+U (U = 2.3 eV on Co and 1.4 eV on Ti)", "program": "dft", "known_error": "On oxides and halides with a U in our tests, it told rightly whether a magnet has a net moment or is an antiferromagnet in 158 of 184, missed measured ordered moments by 0.3 μB on average, and gave an order to 10 of 11 that really have none. Its competing phases and elements may have used any of our builds. Put on one zero, their energies agreed within 0.13 meV per atom in nine of ten, but about one magnetic run in fifty ended in another state."}, "notes": ["The moments are spins alone, and a site's is that within a sphere whose radius is about 0.4 of its atom's shortest bond.", "A label such as O2 counts that element's sites, in the structure's order.", "The values with spin–orbit coupling rest on a further run, with no atom moved and the spins started along c. All the others leave it out.", "In our tests on oxides, the gap in r²SCAN with a U missed measured ones by 0.5 eV on average, and was about as often too wide as too narrow.", "With spin–orbit coupling a gap in r²SCAN+U is usually too narrow, so it needn't be nearer the real one than the gap without."], "caution": "Some of these results are doubtful; see the notes after them.", "structure": {"cell": {"a": 5.443, "b": 5.721, "c": 9.48, "beta": 124.49}, "sites": [["Bi", "4e", 0.239, 0.0501, 0.7483], ["Co", "2a", 0, 0, 0], ["Ti", "2d", 0.5, 0, 0.5], ["O", "4e", 0.1549, 0.1849, 0.4547], ["O", "4e", 0.269, 0.7087, 0.4484], ["O", "4e", 0.3598, 0.033, 0.2571]], "relaxed_in": "r²SCAN+U (U = 2.3 eV on Co and 1.4 eV on Ti)", "starting_structure": "a calculated one from the Open Quantum Materials Database"}, "values": {"magnetic_order": "antiferromagnetic", "kind_of_order_is_decided_in_this_method": true, "net_moment_μB_per_formula_unit": 0.0, "site_moments_μB": {"Co": [2.62, -2.62], "O2": [0.03, -0.03]}, "with_spin_orbit": {"sizes_of_spin_moments_μB": {"Co": 2.61}}, "without_it_on_the_same_k_points": {"sizes_of_spin_moments_μB": {"Co": 2.62}}, "list_of_orders": [{"order": "the ground state's order (spins opposed in all of the Co–Co pairs at 5.44 Å, all at 5.54 Å, none at 5.57 Å and none at 5.72 Å)", "energy_meV_per_magnetic_atom": -2.7}, {"order": "spins opposed in all of the Co–Co pairs at 5.44 Å, none at 5.54 Å, all at 5.57 Å and none at 5.72 Å", "energy_meV_per_magnetic_atom": -2.5}, {"order": "spins opposed in all of the Co–Co pairs at 5.44 Å, half at 5.54 Å, half at 5.57 Å and none at 5.72 Å", "energy_meV_per_magnetic_atom": -2.0}, {"order": "spins opposed in none of the Co–Co pairs at 5.44 Å, half at 5.54 Å, half at 5.57 Å and all at 5.72 Å", "energy_meV_per_magnetic_atom": -1.8}, {"order": "parallel spins", "energy_meV_per_magnetic_atom": 0}]}, "ground_state": {"method": "r²SCAN+U", "program": "dft", "energy_above_hull_meV_per_atom": 35}, "notes_on_the_results": {"notes": ["By their coarse meshes of k-points, the list's energies can be several meV off.", "Spins are opposed in all of the Co–Co pairs at 5.44 Å and in all at 5.54 Å. The spins form alternating (1 0 −2) layers, 4.4 Å apart.", "This is the lowest state found from nine collinear starts. The list's distances and energies, per Co, are from rougher runs with fewer k-points, on the structure relaxed from parallel spins. With the full k-points, and relaxed only where that promised a gain, this state lies 2.7 meV per Co below parallel spins. Relaxing this order promised next to no gain, so its structure is the one to which the parallel start relaxed. The list leaves out further states, from −0.6 up.", "The electrons with a U may settle in several states, and this is the lowest that a search found in this cell.", "The ground state's band edges weren't searched for again with spin–orbit coupling, so its gap with that may be too wide."]}}